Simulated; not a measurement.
{"formula": "Ba2TiOF6", "space_group": "Cc", "property": "lattice thermal conductivity", "of": {"temperature_K": 600}, "method": {"name": "the phonons' Boltzmann equation with three-phonon, four-phonon and isotope scattering, and wave-like tunnelling between branches, on forces from r²SCAN", "program": "The DFT code, phono3py 4.13 and FourPhonon 1.3, with our own scripts for the force constants", "known_error": "In our tests near 300 K, some in PBEsol, crystals that were too anharmonic for this method or had imaginary modes came out at 0.3 to 4 times the measured value."}, "notes": ["An element's sites are numbered in the order in which the structure lists them.", "Wavevectors q are in the reciprocal axes of the conventional cell.", "The remaining notes are on the crystal's structure and ground state.", "In a wide-gap oxide of Ti, V, Nb, Ta, Mo or W, the gap in r²SCAN is typically 0 to 15% below the measured edge of absorption, by our tests."], "caution": "Some of these results are doubtful; see the notes after them.", "structure": {"cell": {"a": 11.411, "b": 9.306, "c": 7.224, "beta": 126.73}, "sites": [["Ba", "4a", 0, 0.1203, 0], ["Ba", "4a", 0.2027, 0.3265, 0.655], ["Ti", "4a", 0.3767, 0.0063, 0.569], ["O", "4a", 0.3723, 0.0632, 0.7934], ["F", "4a", 0.0018, 0.1456, 0.3719], ["F", "4a", 0.0584, 0.4053, 0.1771], ["F", "4a", 0.1872, 0.0863, 0.8903], ["F", "4a", 0.2814, 0.1823, 0.3906], ["F", "4a", 0.3165, 0.4585, 0.0477], ["F", "4a", 0.4769, 0.1687, 0.209]], "relaxed_in": "r²SCAN", "starting_structure": "a measured one from the Crystallography Open Database"}, "values": {"conductivity_W_per_m_K": null}, "ground_state": {"method": "r²SCAN", "program": "dft", "energy_above_hull_meV_per_atom": 7, "magnetic_order": "none"}, "notes_on_the_results": {"notes": ["The conductivity isn't settled, since at 600 K the calculated widths of its phonons are on average 10.7% of their frequencies, and we trust this perturbation theory only up to 8%. The fitted force constants give no imaginary phonon.", "The solution itself came to 1.07 W/(m K), as a mean over directions. That and the figures below may be far off, and count as no values. In our tests, crystals that were too anharmonic mostly came out at 0.4 to 0.9 times their measured conductivities, but CuI at 4 times. The force constants were fitted to the forces in 142 randomly displaced supercells, with Born charges found by perturbation theory with r²SCAN.", "By direction, the solution came to 1.08 W/(m K) along a, 0.84 along b and 1.54 along c, and its principal values are 0.82, 0.84 and 1.54. The lowest lies along the normal to b and c.", "The heat capacity is 2.58 MJ/(m³ K). In displacements as large as classical thermal motion's, the cubic forces are 26% of the harmonic ones. The strongest bonds set that figure, which says little of a loosely held atom. Over all the modes, most of which carry little heat, the phonons' widths are on average 10.7% of their frequencies. Four-phonon collisions make 19% of the scattering of those that carry the heat.", "Half of the heat is carried by phonons below 52 cm⁻¹, and nine tenths below 785, in a spectrum that reaches 911 and whose widest gap runs from 602 to 660. Half is carried by free paths of over 3.2 nm, in modes that hold 1.2% of the heat capacity. Half is carried by phonons that are faster than 2.5 km/s, and half by those that live longer than 1.3 ps. These medians follow whichever modes still carry the heat, so more scattering can raise them.", "By frequency, in steps of 100 cm⁻¹ from zero, the shares of the heat are 61, 3, 2, 2, 1, 5, 1, 16 and 8%. By branch, counted from the lowest at each wavevector, the first 6 carry 20, 20, 16, 1, 1 and 1%, and the other 54 together 42%.", "These are the 8 modes with the largest shares of the heat on this mesh of 350 wavevectors, each with its number of equivalent wavevectors, its frequency, speed and lifetime, and their joint share: branch 3 at q = (1/5, 0, −1/7), ×2, 34 cm⁻¹, 4.6 km/s, 5.8 ps, 2.9%; branch 3 at q = (0, 1/5, 0), ×2, 31 cm⁻¹, 4.2 km/s, 5.6 ps, 2.5%; branch 3 at q = (1/5, 0, 0), ×2, 29 cm⁻¹, 3.9 km/s, 5.0 ps, 1.8%; branch 2 at q = (1/5, 0, −1/7), ×2, 18 cm⁻¹, 2.5 km/s, 12 ps, 1.7%; branch 3 at q = (0, 0, 1/7), ×2, 38 cm⁻¹, 4.4 km/s, 3.5 ps, 1.7%; branch 3 at q = (1/5, 1/5, −1/7), ×4, 45 cm⁻¹, 4.1 km/s, 2.3 ps, 1.6%; branch 1 at q = (1/5, 1/5, −1/7), ×4, 25 cm⁻¹, 2.4 km/s, 6.4 ps, 1.5%; branch 3 at q = (1/5, 1/5, 0), ×4, 45 cm⁻¹, 4.1 km/s, 2.1 ps, 1.5%. The modes nearest Γ also stand for the longer waves that the mesh misses, so their shares, and those of the lowest frequencies, depend on the mesh. The four-phonon rates are sampled at random, so the lifetime and share of a mode that is scattered mostly that way can be far off.", "It would be 14% higher without four-phonon scattering, the same with one isotope of each element, and the same by relaxation times, which treat every collision as resisting the flow. Tunnelling between modes gives 46% of it, or 0.49 W/(m K), which is left out of the shares of the heat above. Our own correction for the longest sound waves, which phono3py's mesh samples poorly, gives 7% of the conductivity. In grains of 100 nm, whose walls scatter every phonon, it is 1.02 W/(m K), or 95% as much. Of the heat in those grains, tunnelling aside, half is carried below 57 cm⁻¹ and nine tenths below 793, and the lowest three branches carry 53%. With the bulk crystal's tunnelling, the conductivity within such a grain is 1.04 W/(m K) along a, 0.80 along b and 1.48 along c. Tunnelling isn't calculated again for the mean values without four-phonon scattering, with one isotope of each element and in grains, but is held at 0.49 W/(m K).", "By the fitted force constants, the lowest optical mode at Γ is 67 cm⁻¹, with 80% of its kinetic energy on Ba (64% on Ba2 and 16% on Ba1) and 15% on F; and the lowest mode of the waves that double the cell, at q = (1/2, 1/2, 0), is 43 cm⁻¹, with 59% of its kinetic energy on Ba (30% on Ba2 and 30% on Ba1), 21% on F and 15% on Ti.", "At 600 K its phonons are strongly damped. Heat then also shifts their frequencies, which is left out, and can change the value by a third or more.", "A separate calculation of its harmonic spectrum, by frozen waves, found no imaginary mode at its own wavevectors."]}, "run_times": {"this_property": ["Drawing of randomly displaced supercells: 3 s on 4 vCPUs (Intel Xeon).", "r²SCAN single point, 82 runs: from 9 s (100 atoms, 2 k-points) to 33 s (100 atoms, 2×2×2 k-mesh) on 16 vCPUs (AMD EPYC), summing to 19 min.", "r²SCAN single point, 64 runs: from 13 s (60 atoms, 2 k-points) to 31 s (80 atoms, 2 k-points) on 4 vCPUs (AMD EPYC), summing to 26 min.", "r²SCAN DFPT permittivity and Born charges with their ground state (20 atoms, 32 k-points, further k-points of its own for the field's response): 19 s on 16 vCPUs (AMD EPYC).", "phono3py and FourPhonon, phonon Boltzmann transport with three-phonon scattering and randomly sampled four-phonon processes, after a fit of force constants to given forces (20 atoms, 350 three-phonon q-points): 11 min on 16 vCPUs (Intel Xeon).", "Together these used 10 vCPU-hours."]}}